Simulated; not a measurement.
{"formula": "UCr2Al20", "space_group": "Fd-3m", "property": "electric field gradients and quadrupole couplings", "method": {"name": "r²SCAN", "program": "dft", "known_error": "In our tests on 74 crystals, none a known magnet or with a U, 83 quadrupole couplings lay typically 10% from the measured ones, but small ones can be far off, and in four salts with nearly degenerate d orbitals Fe's Mössbauer splittings were mostly 1.6 to 3 times too large."}, "notes": ["The gradients are for atoms at rest. Vzz is the tensor's principal value of largest size. A coupling is the size of eQVzz/h, for the isotope's tabulated quadrupole moment Q (Stone, IAEA, INDC(NDS)-0833, 2021). A site's number counts its element's sites in the structure's order.", "Spin–orbit coupling is left out, which can move the gradients at and beside U. In our tests it moved some heavy elements' by next to nothing, and Bi's in Bi₂Se₃ by over half.", "The gradients are those of the magnetic state, whose order, uneven filling of the orbitals or slight distortion can give a site a gradient or an asymmetry that the structure's symmetry forbids. Where it makes a site's atoms differ, the largest is given. An NQR line leaves out the hyperfine field of that order, which would split it.", "The remaining notes are on the crystal's structure and ground state.", "A partly filled 5f shell has several states in r²SCAN, and a calculation can end in one that is up to 0.1 eV per atom above the lowest, with another gap and another ranking of the magnetic orders. In our tests, r²SCAN's volumes for metals with moments on uranium ran from 4% too small to 7% too large.", "DFT can miss strong correlation in the 5f bands of uranium, so the real states at the Fermi level may be quite different.", "r²SCAN can give a metal moments that are too large, or that the real one lacks, and can choose the wrong order."], "caution": "Some of these results are doubtful; see the notes after them.", "structure": {"origin_choice": 2, "cell": {"a": 14.32}, "sites": [["U", "8a", 0.125, 0.125, 0.125], ["Cr", "16d", 0.5, 0.5, 0.5], ["Al", "16c", 0, 0, 0], ["Al", "48f", 0.4889, 0.125, 0.125], ["Al", "96g", 0.0589, 0.0589, 0.3254]], "relaxed_in": "r²SCAN", "starting_structure": "a calculated one from the Materials Project"}, "values": {"sites": {"U": {"Vzz_1e21_V_per_m2": 0.0}, "Cr": {"Vzz_1e21_V_per_m2": -2.52, "asymmetry": 0.0, "isotope": "53Cr", "quadrupole_coupling_size_MHz": 9.13, "highest_NQR_line_MHz": 4.56}, "Al1": {"Vzz_1e21_V_per_m2": -2.24, "asymmetry": 0.0, "Vzz_axis": "along ⟨111⟩ (towards a neighbouring U)", "isotope": "27Al", "quadrupole_coupling_size_MHz": 7.95, "highest_NQR_line_MHz": 2.39}, "Al2": {"Vzz_1e21_V_per_m2": -2.95, "asymmetry": 0.19, "Vzz_axis": "along ⟨110⟩ (towards a neighbouring Cr)", "isotope": "27Al", "quadrupole_coupling_size_MHz": 10.5, "highest_NQR_line_MHz": 3.12}, "Al3": {"Vzz_1e21_V_per_m2": 1.49, "asymmetry": 0.66, "Vzz_axis": "along ⟨110⟩", "isotope": "27Al", "quadrupole_coupling_size_MHz": 5.27, "highest_NQR_line_MHz": 1.47}}}, "ground_state": {"method": "r²SCAN", "program": "dft", "energy_above_hull_meV_per_atom": 0, "magnetic_order": "ferromagnetic"}, "notes_on_the_results": {"notes": ["By Löwdin's projections, Al1's p orbital along the axis of Vzz holds 0.67 electrons, and the two across it 0.58 each on average; Al2's p orbital along the axis of Vzz holds 0.82 electrons, and the two across it 0.68 each on average; Al3's p orbital along the axis of Vzz holds 0.67 electrons, and the two across it 0.72 each on average. These counts move charge from anions to cations, so they compare only between sites with like neighbours, and to about 0.03 electron. In our tests an imbalance of under 0.2 electron followed the gradient poorly.", "At Cr, a coarser mesh of k-points may change the gradient by up to a quarter, or by 0.04 × 10²¹ V/m² where it is small.", "The remaining notes are on the crystal's structure and ground state.", "Learned potentials relaxed some other structures of this formula and put them higher, and DFT didn't calculate them, so one may still be lower.", "The ground state's moments on uranium are the spins alone, without the orbital moments that spin–orbit coupling brings. The real moments on uranium, and their order, may be quite different, and in many such metals they vanish."]}, "run_times": {"this_property": ["r²SCAN single point with electric field gradients, 2 runs (46 atoms, spin-polarised): 33 s (4×4×4 k-mesh) and 43 s (5×5×5 k-mesh) on 16 vCPUs (AMD EPYC).", "r²SCAN single point (46 atoms, 5×5×5 k-mesh, spin-polarised): 49 s on 16 vCPUs (AMD EPYC).", "Together these used 33 vCPU-minutes."]}}